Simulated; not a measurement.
{"formula": "Sc5GeBi4", "space_group": "I4/m", "property": "Bader charges", "method": {"name": "r²SCAN+rVV10, with Bader's analysis of the density", "program": "our DFT code", "known_error": "In our tests on over 100 crystals, our DFT code's and VASP's mean charges of an element differed by 0.01 e in the median, and by about 0.3 e at most, in perchlorates, where our DFT code's match a calculation with all the electrons."}, "notes": ["A Bader charge is not an oxidation state: in a salt it's usually smaller, and in an alloy it also counts how the atoms share the space.", "Our own script averages the atoms' charges, and gives any maximum of the density on a bond between two like atoms of a non-metal or metalloid to those atoms.", "Electrons between the atoms, as in an electride, count as an atom's unless the density has a maximum there.", "The values leave out spin–orbit coupling."], "values": {"mean_charges_e": {"Sc": 1.55, "Ge": -1.86, "Bi": -1.47}, "mean_basin_volumes_Å3": {"Sc": 12.6, "Ge": 34.5, "Bi": 39.6}}, "structure": {"cell": {"a": 9.307, "c": 5.902}, "sites": [["Sc", "2a", 0, 0, 0], ["Sc", "8h", 0.2207, 0.4027, 0], ["Ge", "2b", 0, 0, 0.5], ["Bi", "8h", 0.0925, 0.6958, 0]], "relaxed_in": "r²SCAN+rVV10", "starting_structure": "a calculated one from the Alexandria database"}, "ground_state": {"method": "r²SCAN+rVV10", "program": "our DFT code", "energy_above_hull_meV_per_atom": 60, "magnetic_order": "none"}, "run_times": {"this_property": ["Our DFT code, r²SCAN+rVV10 single point with Bader charges (10 atoms, 360 k-points): 15 s on 16 vCPUs (AMD EPYC)."]}}